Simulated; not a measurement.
{"formula": "Nb6FeAl2", "space_group": "P-62m", "property": "electric field gradients and quadrupole couplings", "method": {"name": "r²SCAN", "program": "dft", "known_error": "In our tests on 74 crystals, none a known magnet or with a U, 83 quadrupole couplings lay typically 10% from the measured ones, but small ones can be far off, and in four salts with nearly degenerate d orbitals Fe's Mössbauer splittings were mostly 1.6 to 3 times too large."}, "notes": ["The gradients are for atoms at rest. Vzz is the tensor's principal value of largest size. A coupling is the size of eQVzz/h, for the isotope's tabulated quadrupole moment Q (Stone, IAEA, INDC(NDS)-0833, 2021). A site's number counts its element's sites in the structure's order.", "The gradients are those of the magnetic state, whose order, uneven filling of the orbitals or slight distortion can give a site a gradient or an asymmetry that the structure's symmetry forbids. Where it makes a site's atoms differ, the largest is given. An NQR line leaves out the hyperfine field of that order, which would split it.", "The remaining notes are on the crystal's structure and ground state.", "r²SCAN puts the magnetic metals Cr, Fe and Co too low in energy beside many of their compounds, so one that has been made can seem unstable, most of all where that element is among its competing phases.", "r²SCAN can give a metal moments that are too large, or that the real one lacks, and can choose the wrong order."], "caution": "Some of these results are doubtful; see the notes after them.", "values": {"sites": {"Nb1": {"Vzz_1e21_V_per_m2": -8.73, "asymmetry": 0.86, "isotope": "93Nb", "quadrupole_coupling_size_MHz": 67.5, "highest_NQR_line_MHz": 10.5}, "Nb2": {"Vzz_1e21_V_per_m2": -2.32, "asymmetry": 0.7, "isotope": "93Nb", "quadrupole_coupling_size_MHz": 18.0, "highest_NQR_line_MHz": 2.87}, "Fe": {"Vzz_1e21_V_per_m2": 6.5, "asymmetry": 0.0}, "Al": {"Vzz_1e21_V_per_m2": 2.17, "asymmetry": 0.0, "Vzz_axis": "along c", "isotope": "27Al", "quadrupole_coupling_size_MHz": 7.7, "highest_NQR_line_MHz": 2.31}}}, "structure": {"cell": {"a": 7.291, "c": 3.304}, "sites": [["Nb", "3f", 0.41, 0, 0], ["Nb", "3g", 0.7471, 0, 0.5], ["Fe", "1a", 0, 0, 0], ["Al", "2d", "1/3", "2/3", 0.5]], "relaxed_in": "r²SCAN", "starting_structure": "a calculated one from the Alexandria database"}, "ground_state": {"method": "r²SCAN", "program": "dft", "energy_above_hull_meV_per_atom": 104, "magnetic_order": "ferromagnetic"}, "notes_on_the_results": {"notes": ["By Löwdin's projections, Al's p orbital along the axis of Vzz holds 0.74 electrons, and the two across it 0.86 each on average. These counts move charge from anions to cations, so they compare only between sites with like neighbours, and to about 0.03 electron. In our tests an imbalance of under 0.2 electron followed the gradient poorly.", "At Nb1, Nb2 and Fe, a coarser mesh of k-points may change the gradient by up to a quarter, or by 0.04 × 10²¹ V/m² where it is small.", "Where the asymmetry is near 1, Vzz's sign and axis say little."]}, "run_times": {"this_property": ["r²SCAN single point with electric field gradients, 2 runs (9 atoms, spin-polarised): 68 s (1,539 k-points) and 1.8 min (3,025 k-points) on 16 vCPUs (AMD EPYC).", "r²SCAN single point (9 atoms, 720 k-points, spin-polarised): 2.5 min on 4 vCPUs (AMD EPYC).", "Together these used 57 vCPU-minutes."]}}